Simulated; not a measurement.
{"formula": "Al4V2O9", "space_group": "P-3c1", "property": "lattice thermal conductivity", "of": {"temperature_K": 300}, "method": {"name": "harmonic phonons by finite displacements in r²SCAN+U", "program": "Our DFT code for the forces and phonopy 4.13 for the interpolation, with our own scripts for the force constants and sums", "known_error": "In our tests of r²SCAN, 11 of 136 crystals with a measured structure had an imaginary mode, and in 7 crystals whose lowest mode was at 20i to 73i cm⁻¹, VASP's lay within 9 cm⁻¹ of it."}, "notes": ["Its magnetic state has less symmetry than its space group, as has any distortion that comes with it, which can split modes, and where it makes two kinds of one named point, the softer is listed.", "The remaining notes are on the crystal's structure and ground state.", "In our tests on oxides, the gap in r²SCAN with a U missed measured ones by 0.5 eV on average, and was about as often too wide as too narrow.", "r²SCAN+U can choose the wrong magnetic order, or give one to a crystal that really has none."], "caution": "Some of these results are doubtful; see the notes after them.", "values": {"conductivity_W_per_m_K": null}, "structure": {"cell": {"a": 4.873, "c": 13.247}, "sites": [["Al", "4d", "1/3", "2/3", 0.018], ["Al", "4d", "1/3", "2/3", 0.3158], ["V", "4c", 0, 0, 0.1458], ["O", "6f", 0.3191, 0, 0.25], ["O", "12g", 0.027, 0.3766, 0.9185]], "relaxed_in": "r²SCAN+U (U = 1 eV on V)", "starting_structure": "a calculated one from the Alexandria database"}, "ground_state": {"method": "r²SCAN+U", "program": "our DFT code", "energy_above_hull_meV_per_atom": 36, "magnetic_order": "antiferromagnetic"}, "notes_on_the_results": {"notes": ["No conductivity was calculated, since the Boltzmann equation needs every phonon to be real.", "There are imaginary modes at 1 of the 6 wavevectors that were calculated. The lowest calculated mode is 41i cm⁻¹ at M. It has 60% of its kinetic energy on O, 20% on Al and 20% on V. O moves furthest. So the crystal would distort at 0 K, unless zero-point motion prevents it. Heat can make such a structure stable, which harmonic phonons can't show."]}, "run_times": {"this_property": ["Our DFT code, r²SCAN+U single point, 206 runs (spin-polarised): from 59 s (60 atoms, 48 k-points) to 5.4 min (120 atoms, 24 k-points) on 16 vCPUs (AMD EPYC), summing to 8.6 h.", "Our DFT code, PBEsol+U single point, 3 runs (60 atoms, spin-polarised): from 15 s (24 k-points) to 36 s (72 k-points) on 16 vCPUs (AMD EPYC), summing to 69 s.", "Our DFT code, PBEsol+U search for the lowest filling of the orbitals (60 atoms, 6 k-points, spin-polarised, light settings): 2.7 min on 4 vCPUs (AMD EPYC).", "Our DFT code, PBEsol+U relaxation (60 atoms, 24 k-points, spin-polarised, 14 steps): 73 s on 16 vCPUs (AMD EPYC).", "Our DFT code, PBEsol+U single point with band energies, 2 runs (60 atoms, 72 k-points, spin-polarised): 37 s (bands at 21 k-points) and 83 s (bands at 72 k-points) on 16 vCPUs (AMD EPYC).", "Our DFT code, PBEsol+U DFPT permittivity and Born charges with their ground state (60 atoms, 48 k-points, 192-point k-mesh for the field's response in a reduced basis, spin-polarised): 22 min on 32 vCPUs (AMD EPYC).", "phonopy, phonon spectrum and thermal properties from given force constants (30 atoms): 64 s on 4 vCPUs (Intel Xeon).", "phonopy, phonon density of states from given force constants (30 atoms): 24 s on 4 vCPUs (Intel Xeon).", "Together these used 150 vCPU-hours."]}}